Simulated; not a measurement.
{"formula": "Sr2Si", "space_group": "Pnma", "property": "point defect", "of": {"defect": "B on Si's site"}, "method": {"name": "r²SCAN supercell at one k-point, searched from several starting structures in PBEsol, corrected for its size, and set against HSE06's band edges", "program": "VASP 6.6.1, with our DFT code for the band edges and the permittivity, and pydefect 0.10.1 for the correction", "known_error": "Twenty-four acceptors' levels were 0.26 eV from measured ones on average, and mostly too deep; formation energies were 0.5 eV off for Schottky and Frenkel pairs, nearly all in halides, and a like calculation of neutral oxygen vacancies was 0.8 eV off."}, "notes": ["Charges from +3 to −1 were calculated, in a supercell of 48 atoms whose images lie 12.6 Å apart. There, at one mean-value k-point, away from Γ, VASP relaxed 20 defect structures with PBEsol, and then, with r²SCAN, the best at each charge that the defect held. A relaxation stops, often at its first step in the second functional, once it is predicted to gain under 4 meV more in the first or 8 meV in the second, and that gain is counted. One that runs out of steps may have up to 50 meV left. The size correction (after Kumagai and Oba) uses a static permittivity of 22 to 26 by axis.", "Aligned by the mean electrostatic potential, HSE06's valence-band top lies 0.21 eV below r²SCAN's, and its conduction-band bottom 0.01 eV below r²SCAN's, whose gap is 0.61 eV with the supercell's settings. Unless it is said below, a deep level stays put while those edges move, so its depth changes by that edge's shift."], "structure": {"cell": {"a": 8.132, "b": 5.142, "c": 9.58}, "sites": [["Sr", "4c", 0.0187, 0.25, 0.1739], ["Sr", "4c", 0.1506, 0.25, 0.5785], ["Si", "4c", 0.2532, 0.25, 0.8985]], "relaxed_in": "r²SCAN", "starting_structure": "a measured one from the Crystallography Open Database"}, "values": {"host_band_gap_eV": 0.82, "stable_charges": [2, 0, -1], "transition_levels": [{"charges": "+2/0", "above_valence_band_eV": 0.46, "below_conduction_band_eV": 0.36}, {"charges": "0/-1", "above_valence_band_eV": 0.7, "below_conduction_band_eV": 0.11}], "formation_energy_with_fermi_level_at_valence_band_top_eV": {"+3": 1.61, "+2": 1.33, "+1": 1.9, "0": 2.25, "-1": 2.95}, "formation_energy_with_fermi_level_in_mid_gap_eV": 2.15, "growth_for_these_energies": {"favours_the_defect": "most", "chemical_potentials_from_elements_at_0_K_eV": {"B": -0.61, "Si": -1.39}, "in_equilibrium_with": ["elemental Sr", "solid SrB₆ from the Materials Project"]}, "unpaired_electrons": {"+2": 1, "0": 1, "-1": 0}}, "ground_state": {"method": "r²SCAN", "program": "our DFT code", "energy_above_hull_meV_per_atom": 0, "magnetic_order": "none"}, "notes_on_the_results": {"notes": ["The level (+2/0) takes more than one electron at once (negative U), and there the charge +1 lies 0.11 eV higher.", "At a charge of −1, it has 7 Sr at 2.94 to 3.39 Å, where Si had 9 Sr at 3.18 to 3.83 Å (of which 2 Sr are now 4.11 Å away). At a charge of 0, with one unpaired electron and 61% of the atoms' spin on one B, it has 7 Sr at 2.95 to 3.47 Å, where Si had 9 Sr at 3.18 to 3.83 Å (of which 2 Sr are now 4.11 Å away). At a charge of +2, with one unpaired electron and 34% of the atoms' spin on one B, it has 1 Si at 1.93 Å and 4 Sr at 2.85 to 3.00 Å, where Si had 9 Sr at 3.18 to 3.83 Å (of which 5 Sr are now 5.33 to 5.78 Å away), and lies 3.5 Å off the site.", "At a charge of +3, where it isn't stable, the last carriers may be the band's own, which only so small a cell holds near the defect. The level (0/−1) lies so near the conduction-band bottom that the charge −1 may not be stable. At a charge of +2 it has moved so far that it is really an interstitial beside a vacancy. Only the nearest neighbours are listed, so longer bonds may be left out.", "The remaining notes are on the crystal's structure and ground state.", "At its size, the gap in r²SCAN is typically 20 to 40% too narrow, by our tests, and can be under half the real one."]}, "run_times": {"this_property": ["Our DFT code, r²SCAN single point (12 atoms, 24 k-points): 4 s on 4 vCPUs (Intel Xeon 6975P-C).", "Our DFT code, HSE06 single point with band energies (12 atoms, 54 k-points, bands at 3 k-points): 86 s on 32 vCPUs (AMD EPYC).", "Our DFT code, r²SCAN single point with band energies (12 atoms, 54 k-points, bands at 4 k-points): 6 s on 4 vCPUs (AMD EPYC 9R45).", "Our DFT code, r²SCAN DFPT Γ-point phonons, permittivity and Born charges with their ground state (12 atoms, 108 k-points, further k-points of its own for the field's response): 5.6 min on 4 vCPUs (Intel Xeon 6975P-C).", "pydefect, finite-size charge corrections, 21 runs: 2 to 3 s each on 4 vCPUs (AMD EPYC), summing to 51 s.", "Its runs, timed or not, include those on the perfect crystal, and any on an element, but not those behind its hull of competing phases."]}}